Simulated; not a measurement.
{"formula": "Zr2Ni2Sn", "space_group": "Cmmm", "property": "relaxed structure and formation energy", "method": {"name": "r²SCAN", "program": "dft", "known_error": "On alloys and other crystals with few anions or none in our tests, it missed measured formation enthalpies by 0.05 eV per atom and volumes by 1.5% on average. Its competing phases and elements may have used any of our builds. Put on one zero, their energies agreed within 0.13 meV per atom in nine of ten, but about one magnetic run in fifty ended in another state."}, "notes": ["A learned potential took the relaxation's first steps, and DFT finished it. No distortion of lower symmetry was looked for, except any that an order of spins or orbitals brings, so the crystal may be unstable against one.", "The values with spin–orbit coupling rest on a further run, with no atom moved. All the others leave it out.", "The hull is built from a list of measured and predicted phases of these elements, in the same method. Most of those were relaxed by a learned potential and then loosely by DFT, which in a few left the potential's cell as it was.", "In our tests the cohesive energies of 22 transition metals missed by 0.4 eV per atom on average, and a compound carries its elements' errors in proportion.", "The states at the Fermi level are averaged over about 0.1 eV.", "The formation energy is relative to ω-Zr (lower in r²SCAN than its usual form), ferromagnetic fcc Ni and grey Sn.", "r²SCAN puts grey tin, the reference for Sn, about 0.1 eV per atom too far below white tin, the metal (against the real difference in Mehl et al., arXiv:2010.07168). So a metal's formation energy can be about 0.1 eV too high for each Sn atom, as our fit to measured intermetallics also finds, with a wide scatter. That changes its energy above the hull only where elemental Sn is a competing phase."], "structure": {"cell": {"a": 4.019, "b": 13.147, "c": 3.32}, "sites": [["Zr", "4i", 0, 0.1418, 0], ["Ni", "4j", 0, 0.3034, 0.5], ["Sn", "2c", 0.5, 0, 0.5]], "relaxed_in": "r²SCAN", "before_relaxation": {"source": "a calculated one from the Alexandria database", "space_group": "Cmmm", "cell": {"a": 4.067, "b": 13.241, "c": 3.328}, "sites": [["Zr", "4i", 0, 0.141, 0], ["Ni", "4j", 0, 0.303, 0.5], ["Sn", "2c", 0.5, 0, 0.5]]}}, "values": {"formation_energy_eV_per_atom": -0.564, "energy_above_hull_meV_per_atom": 70, "cohesive_energy_eV_per_atom": 5.35, "band_gap_eV": 0.0, "states_at_fermi_level_per_eV_per_atom": 0.54, "unenhanced_sommerfeld_coefficient_mJ_per_K2_per_mol_of_atoms": 1.27, "density_g_per_cm3": 7.92, "volume_Å3_per_atom": 17.54, "magnetic_order": "none", "formation_energy_with_spin_orbit_eV_per_atom": -0.565, "band_gap_with_spin_orbit_eV": 0.0, "states_at_fermi_level_with_spin_orbit_per_eV_per_atom": 0.54, "dimensions_of_bonding": 3, "is_polar": false, "nearest_neighbours_Å": {"Ni–Ni": 2.45, "Ni–Sn": 2.58, "Zr–Ni": 2.7}, "neighbours": {"Zr": "6 Ni at 2.70 Å, 4 Sn at 3.20 Å and 5 Zr (2 at 3.32, 2 at 3.48 and 1 at 3.73 Å)", "Ni": "2 Ni at 2.45 Å, 1 Sn at 2.58 Å and 6 Zr at 2.70 Å", "Sn": "2 Ni at 2.58 Å (180° apart), 8 Zr at 3.20 Å and 2 Sn at 3.32 Å [distorted cuboctahedron]"}, "lowest_mixture_of_other_formulas": [{"formula": "ZrNiSn", "space_group": "F-43m", "share_of_atoms": 0.6, "formation_energy_eV_per_atom": -0.754, "structure_is_from": "the Materials Project"}, {"formula": "ZrNi", "space_group": "Cmcm", "share_of_atoms": 0.4, "formation_energy_eV_per_atom": -0.456, "structure_is_from": "the Materials Project"}], "energy_above_that_mixture_meV_per_atom": 70}, "measured": ["Measured on Zr2Ni2Sn (P4/mbm): volume 17.05 Å³/atom (diffraction)."], "notes_on_the_results": {"notes": ["Another structure of this formula, one from the Materials Project in space group P4_2/mnm, lies 33 meV per atom below the crystal. That structure has a formation energy of −0.598 eV per atom and 17.0 Å³ per atom, and is listed with 20 atoms in its primitive cell. On its own mesh of k-points, that structure's gap is zero in r²SCAN. The Materials Project or the COD lists a sample in that space group.", "No lower state came from starting with parallel or opposed spins."]}, "run_times": {"relaxation_and_ground_state": ["The learned potential PET-OMat, first guess at the structure, which DFT may not use (5 atoms): 8 s on 4 vCPUs (AMD EPYC).", "r²SCAN single point, 10 runs: from 9 s (5 atoms, 384 k-points, spin-polarised, light settings) to 29 s (10 atoms, 192 k-points, spin-polarised, light settings) on 4 vCPUs, summing to 2.6 min.", "r²SCAN single point (10 atoms, 192 k-points, spin-polarised, light settings): 5 s on 16 vCPUs (AMD EPYC).", "r²SCAN relaxation (5 atoms, 432 k-points, 4 steps): 13 s on 4 vCPUs (Intel Xeon).", "r²SCAN single point with band energies (5 atoms, 480 k-points, bands at 415 k-points): 27 s on 4 vCPUs (Intel Xeon).", "r²SCAN single point with density of states (5 atoms, 256 k-points, 2,048-point k-mesh for the density of states): 47 s on 4 vCPUs (Intel Xeon).", "r²SCAN+SOC single point with density of states (5 atoms, 256 k-points, 2,048-point k-mesh for the density of states): 26 s on 16 vCPUs (Intel Xeon).", "Together these used 25 vCPU-minutes."]}}